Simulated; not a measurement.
{"material": "amorphous SiO₂/largely crystalline HfO₂ with an oxide layer of 50% Al and 50% Sn", "family": "dipole layers between amorphous silica and largely crystalline hafnia", "design": {"dopant": "Al", "codopant": "Sn", "share": 50}, "added_cations_1e14_per_cm2": {"Al": 3.63, "Sn": 3.63}, "method": "Learned potentials made this structure. NEP89 quenched the two films, and PET-MAD relaxed them, and then, with every mass set to 25 u, melted the middle of the stack at 5000 K, held it at 3200 K for 4.5 ps, cooled it to 1400 K in 9 ps and then to 100 K, and relaxed it. r²SCAN at 500 eV (PAW, Γ point, dipole correction) then relaxed it for up to 12 steps, towards 0.12 eV/Å. Atoms tagged 0 stayed where the potentials put them, and those tagged 2 moved as one body. The undoped stacks' and crystalline oxides' values were calculated beforehand in the DFT code, with the same PAW files. A threshold shift is the vacuum step of a blank, which is the same stack with a layer of HfO₂, less this stack's.", "check_against_measurements": "This method missed its check: for six elements, differences between mean shifts were 0.32 V off, where 0.25 was allowed and predicting no change gives 0.44. That supports a large change's direction, and not its size. The other quantities are unchecked. Measured with Al alone, in other stacks: +40 mV for each 10¹⁴/cm² (Suarez-Segovia et al., IEEE Electron Device Letters), and +0.12 V for 0.56 nm of its oxide (Zheng et al., IEEE Transactions on Electron Devices, 2022). No measured shift was compared for Sn.", "limits": "There is no silicon channel, gate metal or fixed charge, and the layer was put at the interface by hand. The potentials have no explicit long-range electrostatics. PET-MAD's energies favour large dipoles more than r²SCAN's do, so it probably exaggerates differences between layers. The slab's free faces can set its gap. The melt's height is fixed by an assumed volume for each oxide, which the added thickness mostly repeats.", "note": "This is one small glass. Its step scatters from glass to glass by 0.6 to 1.2 V, depending on the layer, so only the mean of many is a prediction. A state's shares are as the DFT code divides it among the atoms, and another division would give other shares.", "zero_of_the_shifts": "The blank only adds HfO₂ to HfO₂, which should shift nothing, yet its vacuum step lies 0.26 ± 0.05 V from that of the stack with no layer, for an unknown cause. So the zero of these shifts is unsure by about that much, and those from the blank were mostly more negative than the measured ones.", "threshold_shift_of_all_cells_V": {"mean": 0.034, "standard_error": 0.079, "cells": 118, "mean_from_the_stack_with_no_layer": 0.298}, "r2SCAN": {"vacuum_step_hafnia_less_silica_eV": -3.101, "slab_gap_eV": 2.847, "highest_filled_state_shares": {"Si": 0.03, "O": 0.96, "Hf": 0.0, "Sn": 0.01, "Al": 0.0}, "lowest_empty_state_shares": {"Si": 0.04, "O": 0.57, "Hf": 0.04, "Sn": 0.32, "Al": 0.03}, "threshold_shift_V": 1.269, "largest_force_left_eV_per_angstrom": 0.115, "dopants": {"Al": {"effective_coordination_number": 4.27, "oxygen_bond_angstrom": 1.825, "share_of_its_oxygens_on_Si": 0.36, "share_of_its_oxygens_on_Hf": 0.36}, "Sn": {"effective_coordination_number": 4.63, "oxygen_bond_angstrom": 2.01, "share_of_its_oxygens_on_Si": 0.5, "share_of_its_oxygens_on_Hf": 0.35}}, "Si_O_Si_bridges": 40, "oxygens_on_one_Si": 16, "O_O_bonds": 0}, "structure_from_the_learned_potentials": {"cell_angstrom": [10.5, 10.5, 29.0], "elements": "Si O O O O Si O Si O O O O O O O O Si O O O O Si Si O Si Si Si Si O O O O O O O O O Si O O O Si Si O O O Si O Si Si Si Si O O Si O O O O O O O Si Si O O Si Si O Si O O Hf O O O Hf O O Hf O Hf Hf Hf O O O Hf Hf Hf O O O O O O O O O O O Hf O Hf Hf O O O Hf Hf O Hf O Hf O O O O O Hf Hf O O O O O Hf O O O O Hf Hf O Hf O O O O O O O Hf Hf Sn O O O Al Al O O O Sn O Sn O Sn Al O O O O O O Al", "tags": "1111100110011010000000000111011101111111110010011001101101101011000000012121111111212112121212121221222211211111112122222122211122122111222212221111111111111111111111", "positions_angstrom": [[1.415, 0.559, 11.612], [7.92, 3.673, 14.446], [7.406, 1.07, 14.164], [1.31, 9.749, 12.498], [4.063, 0.164, 10.281], [8.188, 0.898, 6.799], [1.486, 5.811, 5.15], [4.268, 1.336, 11.356], [3.412, 5.088, 11.399], [5.612, 6.841, 7.147], [10.018, 4.666, 8.41], [9.556, 2.003, 15.608], [1.311, 4.435, 14.275], [2.063, 1.444, 7.77], [8.694, 9.155, 10.458], [3.98, 1.221, 5.822], [5.26, 0.381, 6.393], [0.76, 6.857, 7.466], [5.217, 0.581, 7.993], [10.128, 4.132, 5.903], [8.543, 2.496, 7.126], [6.962, 6.324, 7.946], [1.515, 7.2, 6.06], [6.756, 0.891, 5.987], [4.861, 9.972, 9.101], [6.371, 0.146, 13.276], [10.31, 2.747, 10.581], [8.069, 2.212, 15.089], [9.312, 0.175, 5.825], [4.473, 2.82, 10.778], [8.882, 3.504, 10.744], [9.082, 5.358, 12.866], [3.102, 7.544, 6.273], [0.159, 1.603, 11.754], [4.064, 3.43, 13.331], [2.803, 1.311, 12.119], [6.249, 9.414, 9.71], [5.74, 6.141, 15.496], [1.509, 0.041, 10.069], [10.419, 1.836, 9.199], [6.741, 5.466, 9.316], [5.472, 3.163, 16.301], [1.259, 4.335, 5.864], [4.125, 8.691, 8.408], [7.206, 9.439, 12.652], [7.865, 5.227, 7.08], [2.407, 1.551, 6.14], [9.413, 8.097, 12.902], [1.845, 5.171, 10.997], [0.943, 5.465, 8.287], [9.067, 4.085, 7.159], [7.741, 9.16, 9.127], [6.974, 2.401, 16.384], [0.387, 9.993, 7.69], [8.208, 8.419, 11.86], [1.346, 7.34, 14.327], [1.448, 0.438, 5.444], [1.118, 3.719, 10.753], [5.638, 1.05, 12.165], [7.754, 7.709, 8.378], [1.741, 5.912, 9.575], [8.077, 10.421, 8.145], [8.408, 5.204, 14.334], [4.547, 4.041, 11.876], [0.643, 8.482, 5.507], [5.111, 9.277, 6.068], [0.287, 9.986, 6.066], [4.492, 8.036, 6.951], [2.027, 2.975, 5.406], [0.948, 0.635, 8.691], [1.867, 4.512, 7.367], [6.055, 4.57, 12.028], [8.39, 9.671, 22.311], [7.138, 6.174, 14.623], [4.509, 9.664, 23.797], [6.358, 0.642, 18.996], [10.025, 0.886, 19.627], [5.91, 2.767, 20.179], [0.922, 0.759, 17.679], [1.986, 6.168, 18.489], [6.392, 8.374, 19.169], [4.673, 7.703, 19.787], [0.555, 0.91, 23.408], [2.184, 9.506, 18.305], [7.275, 0.922, 22.028], [8.628, 6.28, 20.14], [8.684, 7.936, 18.059], [5.807, 0.917, 23.422], [4.383, 10.47, 15.907], [3.147, 6.155, 22.317], [3.632, 9.65, 20.078], [1.7, 9.657, 23.835], [5.801, 5.906, 19.636], [4.51, 6.159, 23.799], [3.358, 6.091, 20.227], [1.702, 6.155, 23.836], [9.798, 5.545, 15.202], [6.955, 6.171, 23.849], [1.705, 2.656, 23.835], [3.386, 7.775, 18.3], [4.56, 4.415, 21.834], [0.558, 7.908, 23.412], [4.556, 0.912, 21.836], [0.557, 4.408, 23.411], [2.14, 2.532, 18.215], [0.606, 2.702, 19.49], [4.512, 2.667, 23.791], [5.334, 4.542, 15.541], [7.285, 2.526, 18.666], [10.027, 7.988, 19.678], [3.03, 4.371, 18.398], [4.635, 1.008, 19.797], [8.123, 4.452, 18.375], [9.863, 4.497, 19.589], [9.802, 0.922, 21.824], [3.311, 2.548, 20.12], [9.807, 7.916, 21.829], [4.56, 7.907, 21.839], [9.76, 9.671, 23.782], [5.806, 4.417, 23.424], [8.393, 6.171, 22.317], [5.114, 10.138, 14.171], [7.278, 7.919, 22.031], [6.955, 2.668, 23.844], [6.952, 9.669, 23.841], [8.725, 9.69, 20.094], [4.591, 4.302, 19.714], [5.403, 3.378, 17.912], [2.029, 0.907, 22.02], [9.761, 6.166, 23.79], [8.692, 2.632, 20.162], [8.391, 2.672, 22.313], [3.146, 9.658, 22.318], [0.807, 9.786, 19.841], [7.476, 9.684, 18.098], [2.877, 9.114, 16.182], [9.804, 4.419, 21.828], [2.033, 7.906, 22.027], [7.277, 4.424, 22.033], [2.029, 4.407, 22.022], [0.599, 6.157, 19.989], [9.763, 2.667, 23.784], [5.808, 7.915, 23.426], [3.145, 2.659, 22.313], [2.575, 2.852, 14.441], [3.475, 0.826, 18.044], [6.039, 9.887, 16.739], [6.163, 6.602, 16.983], [0.361, 5.82, 13.53], [0.826, 4.801, 16.064], [7.489, 7.058, 11.446], [4.446, 6.97, 15.023], [0.887, 7.96, 18.147], [7.69, 5.133, 11.062], [0.344, 4.855, 17.838], [7.382, 6.408, 18.5], [1.04, 6.077, 11.999], [0.304, 8.977, 13.92], [2.784, 7.38, 15.462], [2.082, 6.076, 16.432], [8.665, 0.949, 18.125], [4.374, 2.1, 15.741], [1.728, 3.196, 16.371], [1.864, 1.069, 14.866], [10.263, 9.834, 15.541], [0.404, 0.918, 15.915]]}, "structure_after_r2SCAN": {"cell_angstrom": [10.5, 10.5, 29.0], "elements": "Si O O O O Si O Si O O O O O O O O Si O O O O Si Si O Si Si Si Si O O O O O O O O O Si O O O Si Si O O O Si O Si Si Si Si O O Si O O O O O O O Si Si O O Si Si O Si O O Hf O O O Hf O O Hf O Hf Hf Hf O O O Hf Hf Hf O O O O O O O O O O O Hf O Hf Hf O O O Hf Hf O Hf O Hf O O O O O Hf Hf O O O O O Hf O O O O Hf Hf O Hf O O O O O O O Hf Hf Sn O O O Al Al O O O Sn O Sn O Sn Al O O O O O O Al", "tags": "1111100110011010000000000111011101111111110010011001101101101011000000012121111111212112121212121221222211211111112122222122211122122111222212221111111111111111111111", "positions_angstrom": [[1.22, 0.389, 11.628], [7.6, 3.301, 14.492], [7.124, 0.678, 14.321], [1.066, 9.54, 12.462], [4.012, 0.097, 10.296], [8.188, 0.898, 6.799], [1.486, 5.811, 5.15], [4.074, 1.195, 11.447], [3.205, 5.001, 11.564], [5.612, 6.841, 7.147], [10.018, 4.666, 8.41], [9.252, 1.665, 15.708], [0.964, 4.033, 14.289], [2.063, 1.444, 7.77], [8.602, 9.037, 10.51], [3.98, 1.221, 5.822], [5.26, 0.381, 6.393], [0.76, 6.857, 7.466], [5.217, 0.581, 7.993], [10.128, 4.132, 5.903], [8.543, 2.496, 7.126], [6.962, 6.324, 7.946], [1.515, 7.2, 6.06], [6.756, 0.891, 5.987], [4.861, 9.972, 9.101], [6.082, -0.144, 13.352], [10.195, 2.634, 10.587], [7.759, 1.866, 15.191], [9.312, 0.175, 5.825], [4.212, 2.694, 10.903], [8.775, 3.409, 10.728], [8.754, 5.081, 12.934], [3.102, 7.544, 6.273], [-0.011, 1.46, 11.761], [3.815, 3.296, 13.45], [2.61, 1.096, 12.239], [6.244, 9.428, 9.715], [5.398, 5.773, 15.575], [1.456, -0.007, 10.074], [10.364, 1.775, 9.192], [6.683, 5.41, 9.28], [5.125, 2.756, 16.384], [1.259, 4.335, 5.864], [4.125, 8.691, 8.408], [6.916, 9.24, 12.587], [7.865, 5.227, 7.08], [2.407, 1.551, 6.14], [9.121, 7.899, 12.941], [1.665, 5.04, 11.048], [0.943, 5.465, 8.287], [9.067, 4.085, 7.159], [7.727, 9.157, 9.124], [6.647, 2.051, 16.48], [0.387, 9.993, 7.69], [7.989, 8.261, 11.835], [1.02, 6.97, 14.361], [1.448, 0.438, 5.444], [1.035, 3.553, 10.783], [5.36, 0.923, 12.382], [7.754, 7.709, 8.378], [1.668, 5.827, 9.647], [8.077, 10.421, 8.145], [8.07, 4.843, 14.384], [4.32, 3.913, 11.991], [0.643, 8.482, 5.507], [5.111, 9.277, 6.068], [0.287, 9.986, 6.066], [4.492, 8.036, 6.951], [2.027, 2.975, 5.406], [0.948, 0.635, 8.691], [1.867, 4.512, 7.367], [5.859, 4.396, 12.057], [7.906, 9.201, 22.384], [6.79, 5.791, 14.704], [4.025, 9.194, 23.87], [5.933, 0.167, 19.178], [9.55, 0.43, 19.692], [5.434, 2.307, 20.269], [0.509, 0.34, 17.706], [1.531, 5.721, 18.539], [5.931, 7.907, 19.292], [4.184, 7.254, 19.85], [0.071, 0.44, 23.481], [1.729, 9.065, 18.323], [6.79, 0.452, 22.101], [8.151, 5.824, 20.225], [8.234, 7.498, 18.156], [5.322, 0.447, 23.494], [3.923, 10.095, 15.871], [2.663, 5.685, 22.39], [3.149, 9.192, 20.136], [1.216, 9.187, 23.908], [5.312, 5.444, 19.646], [4.025, 5.689, 23.872], [2.883, 5.644, 20.3], [1.217, 5.684, 23.909], [9.457, 5.134, 15.263], [6.47, 5.701, 23.922], [1.22, 2.186, 23.908], [2.935, 7.323, 18.34], [4.075, 3.945, 21.906], [0.073, 7.438, 23.485], [4.071, 0.442, 21.909], [0.072, 3.937, 23.484], [1.681, 2.105, 18.261], [0.136, 2.244, 19.552], [4.028, 2.197, 23.863], [5.025, 4.183, 15.727], [6.826, 2.043, 18.759], [9.568, 7.55, 19.745], [2.592, 3.93, 18.466], [4.158, 0.552, 19.856], [7.67, 3.996, 18.47], [9.421, 4.03, 19.634], [9.318, 0.452, 21.897], [2.829, 2.092, 20.194], [9.322, 7.446, 21.901], [4.075, 7.437, 21.912], [9.275, 9.201, 23.855], [5.322, 3.947, 23.496], [7.908, 5.701, 22.39], [4.839, 9.751, 14.224], [6.793, 7.449, 22.104], [6.471, 2.198, 23.916], [6.468, 9.198, 23.914], [8.261, 9.231, 20.187], [4.129, 3.836, 19.785], [4.949, 2.864, 18.0], [1.544, 0.437, 22.093], [9.276, 5.695, 23.863], [8.224, 2.158, 20.244], [7.906, 2.202, 22.386], [2.661, 9.188, 22.391], [0.342, 9.352, 19.874], [6.96, 9.224, 18.18], [2.466, 8.683, 16.224], [9.32, 3.949, 21.9], [1.549, 7.436, 22.1], [6.793, 3.954, 22.106], [1.545, 3.937, 22.095], [0.121, 5.69, 20.037], [9.278, 2.197, 23.857], [5.324, 7.444, 23.499], [2.661, 2.189, 22.386], [2.312, 2.51, 14.43], [3.039, 0.414, 18.092], [5.501, 9.543, 16.873], [5.816, 6.326, 17.037], [0.04, 5.456, 13.553], [0.438, 4.354, 16.085], [7.293, 6.894, 11.427], [4.073, 6.549, 15.099], [0.439, 7.512, 18.222], [7.49, 4.977, 11.053], [-0.072, 4.366, 17.882], [6.933, 5.96, 18.588], [0.703, 5.822, 12.032], [0.115, 8.664, 13.865], [2.409, 6.948, 15.526], [1.672, 5.646, 16.486], [8.2, 0.462, 18.19], [4.055, 1.725, 15.73], [1.365, 2.768, 16.393], [1.656, 0.696, 14.928], [10.03, 9.502, 15.478], [0.118, 0.572, 15.918]]}, "run_times": ["melt and quench of 2 cells with the learned potential PET-MAD, 64 runs (166 atoms): 2,218 to 4,771 s each on 4 vCPUs (AMD EPYC, Intel Xeon).", "r²SCAN relaxation, 128 runs (166 atoms): 93 to 1,556 s each on 16 vCPUs (AMD EPYC, Intel Xeon).", "HSE06 single point, 4 runs (166 atoms): 420 to 564 s each on 16 vCPUs (AMD EPYC)."]}